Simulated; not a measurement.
{"formula": "AuIrF6", "space_group": "P-1", "property": "Mössbauer parameters", "of": {"nucleus": "193Ir"}, "method": {"name": "r²SCAN", "program": "dft", "known_error": "These runs use the DFT code's usual PAW data, as the ground state did."}, "notes": ["The hyperfine field rests on the calculated magnetic order, leaves out its orbital and dipolar parts, which can be as large, and isn't given as a value. It has hardly been tested at this nucleus, and may be several times off.", "Spin–orbit coupling is left out, which can move the gradients at and beside Au and Ir. In our tests it moved some heavy elements' by next to nothing, and Bi's in Bi₂Se₃ by over half.", "The gradients are those of the magnetic state, whose order, uneven filling of the orbitals or slight distortion can give a site a gradient or an asymmetry that the structure's symmetry forbids.", "The gradient at Ir depends on how its open d shell is filled, which spin–orbit coupling, left out here, can change. In our tests on four salts of Fe with nearly degenerate d orbitals, the splittings were mostly 1.6 to 3 times too large.", "Where the asymmetry is near 1, the signs and Vzz's axis say little.", "The remaining notes are on the crystal's structure and ground state.", "The magnetic orders were compared without spin–orbit coupling, which is strong on Ir, and can change which is lowest.", "r²SCAN can choose the wrong magnetic order, or give one to a crystal that really has none."], "caution": "The crystal's structure or ground state is in some doubt; see the notes after the results.", "values": {"sites": {"Ir": {"isomer_shift_mm_per_s": -1.51, "quadrupole_splitting_mm_per_s": -4.66, "Vzz_1e21_V_per_m2": -27.3, "asymmetry": 0.82, "Vzz_axis": "at 80° to its shortest bond (to F)", "contact_hyperfine_field_T": null}}}, "structure": {"cell": {"a": 5.052, "b": 4.972, "c": 5.492, "alpha": 106.83, "beta": 93.1, "gamma": 117.76}, "sites": [["Au", "1a", 0, 0, 0], ["Ir", "1f", 0.5, 0, 0.5], ["F", "2i", 0.14, 0.6125, 0.2839], ["F", "2i", 0.256, 0.1356, 0.7032], ["F", "2i", 0.4382, 0.1946, 0.2529]], "relaxed_in": "r²SCAN", "starting_structure": "a calculated one from the Alexandria database"}, "ground_state": {"method": "r²SCAN", "program": "dft", "energy_above_hull_meV_per_atom": 31, "magnetic_order": "ferromagnetic"}, "notes_on_the_results": {"notes": ["The parameters are for atoms at rest. Velocities are for the γ ray of 73 keV. The splitting has the sign of eQVzz, for the ground level's tabulated quadrupole moment Q of +751 mb (Stone, IAEA, INDC(NDS)-0833, 2021).", "At Ir the calculation gives a contact hyperfine field of −52.1 T, counted as positive along the crystal's net spin moment.", "By Löwdin's projections in the DFT code, Ir's d orbitals hold 6.65 electrons, and dxy + dx²−y² − (dxz + dyz)/2 − dz² is −0.53, with z along the axis of Vzz. These counts move charge from anions to cations, so they compare only between sites with like neighbours, and to about 0.03 electron. A positive imbalance makes Vzz more positive, but uneven p orbitals, which aren't counted, often outweigh it.", "The isomer shift is against Ir metal, from the density at the nucleus by a straight line that is fitted to the measured shifts of 7 sites. So few sites make the known error itself unsure, and five of them are complex ions, which we calculated in salts of our own choice.", "The remaining notes are on the crystal's structure and ground state.", "Without a U, the gap in r²SCAN of a compound with moments on an open d shell can be several times too narrow.", "We don't give the band gap with spin–orbit coupling, which is in doubt."]}, "run_times": {"this_property": ["r²SCAN single point with electric field gradients (8 atoms, 384 k-points, spin-polarised): 2.2 min on 4 vCPUs (Intel Xeon).", "r²SCAN single point (8 atoms, 384 k-points, spin-polarised): 25 s on 16 vCPUs (AMD EPYC).", "Together these used 16 vCPU-minutes."]}}